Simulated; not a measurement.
{"formula": "K6FeF12", "space_group": "R-3", "property": "refractive index and optical absorption", "method": {"name": "r²SCAN+U by independent particles, moved to HSE06's gap, without excitons, local fields, phonons or spin–orbit coupling", "program": "dft", "known_error": "We have no test on magnets, and in our tests on 54 other crystals with direct gaps over 1.2 eV, it missed the refractive index measured below the gap by 3% on average."}, "notes": ["Those differ slightly, which adds to the error of any difference between the runs, and can by itself fail a check.", "The onsets share the error of HSE06's gap. In our tests on 44 magnetic insulators of 3d metals, HSE06 missed the measured gap, mostly an edge of absorption, by 0.7 eV on average, and was usually too wide.", "Coordinates of k are in the reciprocal axes of the conventional cell.", "The remaining notes are on the crystal's structure and ground state.", "In our tests on five chlorides and bromides, the gap in r²SCAN with a U was up to 1.5 eV too narrow. We have tested no fluoride, whose gap may be several eV too narrow.", "r²SCAN+U can choose the wrong magnetic order, or give one to a crystal that really has none."], "caution": "Some of these results are doubtful; see the notes after them.", "values": {"refractive_index_at_long_wavelengths": 1.43, "electronic_permittivity": 2.05, "refractive_index_at_589_nm": 1.47, "refractive_index_at_589_nm_by_polarisation": {"across c": 1.45, "along c": 1.49}, "birefringence_at_long_wavelengths": 0.016, "birefringence_at_589_nm": 0.04, "abbe_number": null, "onset_of_direct_absorption_at_1_per_μm_eV": 2.44, "onset_above_band_gap_eV": 0.1, "onset_of_direct_absorption_at_10_per_μm_eV": 4.99, "direct_absorption_at_589_nm_per_μm": 0, "efficiency_of_an_ideal_solar_cell_0.5_μm_thick_by_direct_absorption_percent": 4.9}, "structure": {"cell": {"a": 10.874, "c": 10.202}, "sites": [["K", "18f", 0.0569, 0.4841, 0.327], ["Fe", "3a", 0, 0, 0], ["F", "18f", 0.0355, 0.1648, 0.8944], ["F", "18f", 0.0682, 0.4935, 0.059]], "relaxed_in": "r²SCAN+U (U = 2.5 eV on Fe)", "starting_structure": "a calculated one from the Alexandria database"}, "ground_state": {"method": "r²SCAN+U", "program": "dft", "energy_above_hull_meV_per_atom": 45, "magnetic_order": "ferrimagnetic", "kind_of_order_is_decided_in_this_method": false}, "notes_on_the_results": {"notes": ["Every transition is moved up by 1.68 eV, which makes the least direct gap 2.34 eV, as in HSE06. That is also its band gap.", "The transition across r²SCAN+U's least direct gap, at the zone-boundary point k = (0, 1, 0.5), is forbidden or nearly so: its Kane energy 2|p|²/m is under 0.01 eV. The first transition at that point whose mean Kane energy is 1 eV or more lies 3.06 eV higher.", "Some polarisation reaches 1 per μm at 2.41 eV, but from 2.64 to 3.74 eV none does, and only at 3.87 eV do they all. By axis, it is first reached at 3.87 eV across c and 2.41 eV along c. In between, the strongest absorption falls back to 0.00 per μm, at 2.81 eV.", "Up to 9 eV, the mean ε₂, smoothed by 0.1 eV, has 5 peaks, of which the lowest in energy and the most prominent are 0.18 at 2.5 eV, 3.9 at 5.3 eV, 1.2 at 7.1 eV and 0.76 at 8.0 eV.", "The mean index doesn't rise from 656 nm to 486, where it is 1.46 and 1.45, so it has no Abbe number.", "The mean indices, the absorption, its onsets and the efficiency are from n and k averaged over the three principal polarisations, whose permittivities are the eigenvalues of the complex tensor. The electronic permittivity is the mean of those eigenvalues in the static limit, and so needn't be the mean index squared.", "Sunlight (AM1.5G) offers 8.3 mA/cm² above the band gap of 2.34 eV, of which a film 500 nm thick on a mirror, with no reflection at its front, absorbs 2.7. With only the radiative loss of a perfect absorber with that gap, a film's efficiency would be 4.9%. That is as uncertain as the absorption near the edge.", "At photon energies where a polarisation has a negative ε₁ and an ε₂ under 0.05, it reflects light and hardly absorbs it, so its k counts as zero in the absorption, the onsets and the efficiency.", "The shift exceeds the gap that it corrects, so the strength of the absorption near the edge is uncertain. Where that absorption is strong, the index is uncertain too, even at long wavelengths. In a magnet one shift for all transitions is crude, and those within an ion's own shell, which colour many such crystals, are missing.", "A weaker band lies below the main absorption, and the onset at 1 per μm may be either's.", "The remaining notes are on the crystal's structure and ground state.", "The magnetic order is undecided, since the lowest states are too close to rank with confidence."]}, "run_times": {"this_property": ["HSE06 single point with band energies (19 atoms, 3×3×3 k-mesh, bands at 3 k-points, spin-polarised): 3.0 min on 16 vCPUs (Intel Xeon).", "PBEsol+U single point (19 atoms, 2×2×2 k-mesh, spin-polarised): 17 s on 4 vCPUs (Intel Xeon).", "PBEsol+U single point (19 atoms, 2×2×2 k-mesh, spin-polarised): 5 s on 16 vCPUs (Intel Xeon).", "PBEsol+U search for the lowest filling of the orbitals (19 atoms, 2×2×2 k-mesh, spin-polarised, light settings): 13 s on 4 vCPUs (Intel Xeon).", "HSE06 single point with band energies (19 atoms, 3×3×3 k-mesh, bands at 3 k-points, spin-polarised): 3.7 min on 16 vCPUs (Intel Xeon).", "r²SCAN+U single point with independent-particle optics, 2 runs (19 atoms, 128 k-points, spin-polarised): 2.0 min (1 k-point for the optics, 32 empty bands) and 66 min (74 empty bands, k·p interpolation between the k-points) on 4 vCPUs (Intel Xeon).", "Together these used 6.4 vCPU-hours."]}}